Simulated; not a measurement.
{"formula": "Sn2Ta2O7", "space_group": "Fd-3m", "property": "relaxed structure and ground state", "method": {"name": "PBEsol", "program": "dft", "in_general": "The crystal is relaxed with density functional theory in a plane-wave PAW code, using PBEsol, a GGA functional, with spin. DFT starts from a learned potential's guess (PET-MAD or PET-OMat) where that lies near the starting structure, and from the starting structure too where the guess goes far. A few collinear magnetic orders are tried wherever a moment survives, and the relaxation keeps the starting symmetry unless such an order lowers it. All this is at 0 K, for perfectly ordered crystals, without zero-point energy, spin–orbit coupling, a Hubbard U or long-range dispersion forces."}, "values": {"volume_Å3_per_atom": 13.54, "density_g_per_cm3": 7.93, "formation_energy_eV_per_atom": -2.262, "band_gap_eV": 1.48, "least_direct_gap_eV": 1.61, "magnetic_order": "none"}, "structure": {"origin_choice": 2, "cell": {"a": 10.6}, "sites": [["Sn", "16c", 0, 0, 0], ["Ta", "16d", 0.5, 0.5, 0.5], ["O", "8a", 0.125, 0.125, 0.125], ["O", "48f", 0.437, 0.125, 0.125]], "relaxed_in": "PBEsol", "starting_structure": "a calculated one from the Materials Project", "before_relaxation": {"space_group": "Fd-3m", "origin_choice": 2, "cell": {"a": 10.729}, "sites": [["Sn", "16c", 0, 0, 0], ["Ta", "16d", 0.5, 0.5, 0.5], ["O", "8a", 0.125, 0.125, 0.125], ["O", "48f", 0.438, 0.125, 0.125]]}}, "notes_on_the_results": {"notes": ["Relaxed Sn₂Ta₂O₇: space group Fd-3m, 22 atoms in the primitive cell, 13.54 Å³ per atom, 7.93 g/cm³", "Neighbours: Sn has 8 O (2 at 2.30 and 6 at 2.73 Å, the nearest two 180° apart). Ta has 6 O at 1.99 Å [TaO₆ octahedron]. O1 has 4 Sn at 2.30 Å. O2 has 2 Ta at 1.99 Å (141° apart) and 2 Sn at 2.73 Å. The shortest Sn–Sn distance is 3.75 Å, Sn–Ta 3.75 Å and Ta–Ta 3.75 Å.", "Formation energy: −2.262 eV per atom, from white Sn (space group I4_1/amd; PBEsol puts this form 26 meV per atom lower than grey Sn), bcc Ta (space group Im-3m) and O₂ molecules.", "Magnetism: no moments survive from a start with parallel spins.", "Band gap (PBEsol): 1.48 eV, indirect, from L to Γ. The least direct gap is 1.61 eV, at L."]}, "run_times": {"this_calculation": ["PBEsol single point, 2 runs (22 atoms): 5 s (5×5×5 k-mesh) and 12 s (3×3×3 k-mesh, spin-polarised) on 4 vCPUs.", "PBEsol relaxation (22 atoms, 3×3×3 k-mesh, 5 steps): 6 s on 4 vCPUs (AMD EPYC).", "PBEsol single point with band energies, 3 runs (22 atoms, 3×3×3 k-mesh): from 4 s (bands at 6 k-points) to 15 s (bands at 21 k-points) on 4 vCPUs, summing to 30 s.", "Together these used 3.5 vCPU-minutes."]}}